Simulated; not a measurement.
{"property": "hyperfine couplings of a paramagnetic defect, as ESR and ENDOR would see them", "host": "α-Al₂O₃", "formula": "Al2O3", "defect": "Mg on a site of Al", "symbol": "Mg_Al", "charge": 0, "spin_S": "1/2", "method": "Every coupling is calculated by DFT, and not measured, in the plane-wave PAW program VASP 6.6.1 (a patched build), with the tensors as in Szász, Hornos, Marsman and Gali (Phys. Rev. B 88, 075202). Each is under its method's name: the screened hybrid HSE06; DD-PBE0, an unscreened hybrid with a share of 1/ε∞ = 0.322 of exact exchange (with ε∞ from r²SCAN in our DFT code); the meta-GGA r²SCAN; or the GGA PBEsol. With less exact exchange a trapped carrier tends to spread further. The cell has 190 sites, on r²SCAN's lattice from our DFT code, with the Γ point alone, a cutoff of 405 eV and the PAW files Al_GW, Mg_pv and O. The starting structure and the spin came from an earlier search over sites, shapes and spins, in r²SCAN and HSE06 in our DFT code. HSE06 relaxed it at that spin, aiming at forces under 0.05 eV/Å. Each method was then made self-consistent at that one structure and spin, from HSE06's orbitals. The contact term includes VASP's perturbative term for the core's polarisation at O, which VASP finds with a GGA's potential in every method. It leaves out the frozen core's polarisation at Al and Mg. The calculation is scalar-relativistic, with no spin–orbit coupling, and so has no g shift and no orbital term. It has no vibrations either. Nuclear spins, moments and abundances are from EasySpin's table, after Stone (IAEA INDC(NDS)-0658 and 0650).", "lab_check": "For nuclei other than transition-metal guests' own, the method passed its check against 73 measured couplings of 45 centres: HSE06's median error in a coupling's size was 7%, with 65 within 30%. DD-PBE0's was 7%, r²SCAN's 10% and PBEsol's 19%. HSE06's median error in 16 measured quadrupole couplings' sizes was 8%, and 58 of 71 centres had the point group of their source's model. Signs weren't checked, and many of the measured values were read from abstracts or from others' tables. Another 8 measured centres have no finished calculation.", "known_error": "In tests in HSE06 on a few centres, the largest coupling of the atom with the most spin changed by up to 7% in a cell twice as large (5 centres, in SiC, AlN, Si₃N₄ and HfO₂), by up to 3% with a higher cutoff and finer grids (9 centres), and by under 1% when relaxed further (10). In the first two of those tests, weaker couplings changed by up to 11% and 6%. All of those were at the Γ point. For five more centres in smaller cells of InGaZnO₄, In₂O₃ and ZnO, three of them at a mean-value point, the higher cutoff and finer grids changed none by over 4%. In narrower gaps the spin reaches further, and the errors are larger: for Se⁺ in Si, in PBEsol, 512 sites on a mesh changed the nearest Si's coupling by about 20%, and a weaker one by over a factor of two. Each PAW file was tested on a few small radicals or free ions, against all-electron X2C in PySCF in the same functional, with the coupling's operator by our own code. Each isotope below has VASP's error in a for the worst test with s-like spin, and for the worst with pure p or d spin, whose a comes from polarisation alone, where there was such a test. Those errors are percentages of the all-electron HSE06 value, and a positive one lies on the side away from zero. With p or d spin, much of r²SCAN's and PBEsol's difference from HSE06 in a is this error in the core's treatment, so b and the atoms' spins compare the functionals more fairly. The field gradients weren't tested in that way. Quadrupole couplings of B, Zn, Ga, Ge and In may be somewhat off. Searching 61 defects again, with three times the random moves, found a lower state at 7 of their 183 stable charges (4%).", "definitions": "Couplings are for H = S·A·I, with the state's whole spin S, and include the sign of the isotope's magnetic moment. The isotropic part a is the contact term. The axial part b is half of the dipolar principal value of largest size, so an axial tensor has a + 2b along its axis and a − b across it. At g = 2, 28.0 MHz splits a line by 1 mT. Vzz is the electric field gradient's principal value of largest size, and η is |Vxx − Vyy|/|Vzz|. In the methods other than HSE06, b and Vzz are from the principal values whose axes lie nearest to HSE06's. An atom's spin is the net spin, in electrons, of all the space that is nearer to it than to any other atom, so a vacancy's is shared among its neighbours. The parts by angular momentum are those within its PAW sphere, which misses much of a diffuse orbital and can take in some of a neighbour's. Places are in Å from the defect's middle. They and the axes are in the Cartesian frame of the primitive cell below. A small v is a vacancy.", "notes": ["The quadrupole coupling of Al may be somewhat too small, through its PAW file."], "structure_in_HSE06": {"in_words": "One Mg lies on a 6-fold site of Al, with 6 O at 1.90 to 2.34 Å.", "atoms_as_element_x_y_z_spin": ["Mg 0.00 0.00 0.00 0.00", "O 1.74 0.11 -0.76 0.00", "O -0.86 -1.59 -0.71 0.02", "O -1.08 1.44 -0.73 0.01", "O 0.67 1.26 1.50 0.00", "O 0.63 -1.30 1.52 0.02", "O -1.70 0.02 1.61 0.70"]}, "spin_on_all_atoms_by_element": {"HSE06": {"Al": -0.02, "Mg": 0.0, "O": 1.02}, "DD-PBE0": {"Al": -0.02, "Mg": 0.0, "O": 1.02}, "r²SCAN": {"Al": -0.02, "Mg": 0.0, "O": 1.02}, "PBEsol": {"Al": -0.01, "Mg": 0.0, "O": 1.0}}, "isotopes": {"²⁵Mg": {"I": "5/2", "γ/2π_MHz/T": -2.608, "Q_barn": 0.199, "natural_abundance_percent": 10.0, "tests_on_radicals": {"with s-like spin": {"all_electron_a_in_HSE06_MHz": -177, "VASP's_error_percent": {"HSE06": 0, "r²SCAN": -6, "PBEsol": 0}}, "VASP's_error_in_b_in_HSE06_percent": 1}}, "¹⁷O": {"I": "5/2", "γ/2π_MHz/T": -5.774, "Q_barn": -0.0256, "natural_abundance_percent": 0.038, "tests_on_radicals": {"with s-like spin": {"all_electron_a_in_HSE06_MHz": -275, "VASP's_error_percent": {"HSE06": 3, "r²SCAN": 15, "PBEsol": 6}}, "with pure p spin": {"all_electron_a_in_HSE06_MHz": -58.8, "VASP's_error_percent": {"HSE06": 5, "r²SCAN": 69, "PBEsol": 19}}, "VASP's_error_in_b_in_HSE06_percent": 2}}, "²⁷Al": {"I": "5/2", "γ/2π_MHz/T": 11.103, "Q_barn": 0.1466, "natural_abundance_percent": 100.0, "tests_on_radicals": {"with s-like spin": {"all_electron_a_in_HSE06_MHz": 640, "VASP's_error_percent": {"HSE06": -1, "r²SCAN": -5, "PBEsol": 0}}, "with pure p spin": {"all_electron_a_in_HSE06_MHz": -118, "VASP's_error_percent": {"HSE06": 4, "r²SCAN": 11, "PBEsol": -4}}, "VASP's_error_in_b_in_HSE06_percent": 0}}}, "about_the_shells": "No symmetry was imposed on the runs. The approximate point group has those of the crystal's operations that keep the nearby atoms within 0.07 Å (0.2 Å in a flexible network, if its bonds match), and the main spins and their couplings within 15%, in HSE06 or on a mesh if one was run. Spins and tensors are averaged over it, since the supercell and its k-point often have less symmetry than the defect. Where they split like nuclei by more than that, the group found is too low. A shell is the nuclei of one element that lie about as far from the defect's middle and whose principal values match within about 5% of the largest, by symmetry or by chance. Its values are their mean, and its place, neighbours and axis are those of one of them. Only the defect's own atoms, those with the most spin and the most strongly coupled are given, and none that lies nearly as close to the defect's image in the next cell. The values are for one frozen structure, whose spin can be gathered on fewer atoms than ESR finds. A real centre that hops or tunnels between like distortions shows their average, and one on another of the host's sites may differ.", "approximate_point_group": "C1", "shells": [{"nucleus": "²⁵Mg", "count": 1, "role": "the defect's own", "place_Å": "0.00 0.00 0.00", "from_the_nearest_atom_with_the_most_spin_Å": 2.34, "neighbours": "6 O at 1.90 to 2.34 Å", "spin_on_each_atom": {"HSE06": 0.004, "DD-PBE0": 0.004, "r²SCAN": 0.003, "PBEsol": 0.003}, "spin_in_its_sphere_in_HSE06": {"s": -0.001, "d": 0.001}, "isotropic_a_MHz": {"HSE06": 2.41, "DD-PBE0": 2.42, "r²SCAN": 1.96, "PBEsol": 1.27}, "axial_b_MHz": {"HSE06": -0.4, "DD-PBE0": -0.44, "r²SCAN": -0.31, "PBEsol": -0.27}, "principal_values_in_HSE06_MHz": [2.81, 2.81, 1.62], "axis_of_b_in_HSE06": "-0.71 0.00 0.71", "quadrupole_coupling_eQVzz/h_MHz": {"HSE06": 8.76, "DD-PBE0": 8.99, "r²SCAN": 8.28, "PBEsol": 7.3}, "η_in_HSE06": 0.13}, {"nucleus": "¹⁷O", "count": 1, "role": "the one with the most spin in HSE06", "place_Å": "-1.70 0.02 1.61", "neighbours": "3 Al at 1.87 to 2.05 Å and 1 Mg at 2.34 Å", "spin_on_each_atom": {"HSE06": 0.698, "DD-PBE0": 0.755, "r²SCAN": 0.575, "PBEsol": 0.46}, "spin_in_its_sphere_in_HSE06": {"s": 0.011, "p": 0.576}, "isotropic_a_MHz": {"HSE06": -49.6, "DD-PBE0": -56.5, "r²SCAN": -76.6, "PBEsol": -23.7}, "core's_part_of_a_in_HSE06_MHz": 91.7, "axial_b_MHz": {"HSE06": -109, "DD-PBE0": -117, "r²SCAN": -90.9, "PBEsol": -70.9}, "principal_values_in_HSE06_MHz": [-268, 59.7, 59.4], "axis_of_b_in_HSE06": "-0.45 0.40 0.80", "quadrupole_coupling_eQVzz/h_MHz": {"HSE06": -11.9, "DD-PBE0": -13.0, "r²SCAN": -9.29, "PBEsol": -6.69}, "η_in_HSE06": 0.22}, {"nucleus": "¹⁷O", "count": 1, "place_Å": "-3.16 -0.11 3.58", "from_the_nearest_atom_with_the_most_spin_Å": 2.46, "neighbours": "4 Al at 1.88 to 2.04 Å", "spin_on_each_atom": {"HSE06": 0.177, "DD-PBE0": 0.15, "r²SCAN": 0.19, "PBEsol": 0.183}, "spin_in_its_sphere_in_HSE06": {"s": 0.004, "p": 0.156}, "isotropic_a_MHz": {"HSE06": -22.6, "DD-PBE0": -24.0, "r²SCAN": -28.9, "PBEsol": -12.5}, "core's_part_of_a_in_HSE06_MHz": 25.4, "axial_b_MHz": {"HSE06": -30.5, "DD-PBE0": -26.5, "r²SCAN": -32.0, "PBEsol": -29.4}, "principal_values_in_HSE06_MHz": [-83.5, 7.94, 7.83], "axis_of_b_in_HSE06": "-0.61 -0.15 0.78", "quadrupole_coupling_eQVzz/h_MHz": {"HSE06": -1.4, "DD-PBE0": -1.09, "r²SCAN": -1.55, "PBEsol": -1.39}, "η_in_HSE06": 0.77}, {"nucleus": "²⁷Al", "count": 1, "place_Å": "-2.51 -1.49 2.34", "from_the_nearest_atom_with_the_most_spin_Å": 1.87, "neighbours": "6 O at 1.83 to 1.98 Å", "spin_on_each_atom": {"HSE06": -0.009, "DD-PBE0": -0.009, "r²SCAN": -0.007, "PBEsol": -0.004}, "spin_in_its_sphere_in_HSE06": {"s": -0.003, "p": -0.005, "d": -0.002}, "isotropic_a_MHz": {"HSE06": -24.4, "DD-PBE0": -25.2, "r²SCAN": -20.8, "PBEsol": -16.4}, "axial_b_MHz": {"HSE06": 0.94, "DD-PBE0": 1.06, "r²SCAN": 0.6, "PBEsol": 0.44}, "principal_values_in_HSE06_MHz": [-25.6, -25.1, -22.5], "axis_of_b_in_HSE06": "0.51 0.70 -0.50", "quadrupole_coupling_eQVzz/h_MHz": {"HSE06": -2.41, "DD-PBE0": -2.49, "r²SCAN": -2.36, "PBEsol": -2.67}, "η_in_HSE06": 0.41}, {"nucleus": "²⁷Al", "count": 1, "place_Å": "-2.50 1.43 0.54", "from_the_nearest_atom_with_the_most_spin_Å": 1.94, "neighbours": "6 O at 1.85 to 1.95 Å", "spin_on_each_atom": {"HSE06": -0.005, "DD-PBE0": -0.005, "r²SCAN": -0.005, "PBEsol": -0.003}, "spin_in_its_sphere_in_HSE06": {"s": -0.002, "p": -0.004, "d": -0.001}, "isotropic_a_MHz": {"HSE06": -14.8, "DD-PBE0": -15.4, "r²SCAN": -13.8, "PBEsol": -11.0}, "axial_b_MHz": {"HSE06": 0.94, "DD-PBE0": 1.02, "r²SCAN": 0.66, "PBEsol": 0.53}, "principal_values_in_HSE06_MHz": [-15.8, -15.7, -12.9], "axis_of_b_in_HSE06": "-0.38 0.73 -0.57", "quadrupole_coupling_eQVzz/h_MHz": {"HSE06": 4.32, "DD-PBE0": 4.63, "r²SCAN": 3.52, "PBEsol": 2.98}, "η_in_HSE06": 0.59}, {"nucleus": "¹⁷O", "count": 1, "place_Å": "0.63 -1.30 1.52", "from_the_nearest_atom_with_the_most_spin_Å": 2.68, "neighbours": "3 Al at 1.84 to 1.91 Å and 1 Mg at 2.10 Å", "spin_on_each_atom": {"HSE06": 0.024, "DD-PBE0": 0.021, "r²SCAN": 0.032, "PBEsol": 0.037}, "spin_in_its_sphere_in_HSE06": {"s": 0.001, "p": 0.022}, "isotropic_a_MHz": {"HSE06": -2.67, "DD-PBE0": -3.09, "r²SCAN": -3.96, "PBEsol": -1.43}, "core's_part_of_a_in_HSE06_MHz": 3.56, "axial_b_MHz": {"HSE06": -4.63, "DD-PBE0": -4.15, "r²SCAN": -5.82, "PBEsol": -6.23}, "principal_values_in_HSE06_MHz": [-11.9, 1.98, 1.94], "axis_of_b_in_HSE06": "0.86 -0.51 -0.08", "quadrupole_coupling_eQVzz/h_MHz": {"HSE06": 3.31, "DD-PBE0": 3.31, "r²SCAN": 3.22, "PBEsol": 3.1}, "η_in_HSE06": 0.16}, {"nucleus": "²⁷Al", "count": 1, "place_Å": "-0.02 -0.03 2.78", "from_the_nearest_atom_with_the_most_spin_Å": 2.05, "neighbours": "6 O at 1.83 to 2.05 Å", "spin_on_each_atom": {"HSE06": -0.005, "DD-PBE0": -0.005, "r²SCAN": -0.005, "PBEsol": -0.003}, "spin_in_its_sphere_in_HSE06": {"s": -0.001, "p": -0.002, "d": -0.001}, "isotropic_a_MHz": {"HSE06": -9.02, "DD-PBE0": -9.17, "r²SCAN": -8.4, "PBEsol": -7.41}, "axial_b_MHz": {"HSE06": 0.83, "DD-PBE0": 0.93, "r²SCAN": 0.56, "PBEsol": 0.38}, "principal_values_in_HSE06_MHz": [-10.0, -9.65, -7.36], "axis_of_b_in_HSE06": "0.82 0.02 0.57", "quadrupole_coupling_eQVzz/h_MHz": {"HSE06": 3.44, "DD-PBE0": 3.65, "r²SCAN": 2.89, "PBEsol": 2.61}, "η_in_HSE06": 0.65}, {"nucleus": "¹⁷O", "count": 1, "place_Å": "-0.86 -1.59 -0.71", "from_the_nearest_atom_with_the_most_spin_Å": 2.95, "neighbours": "3 Al at 1.81 to 1.93 Å and 1 Mg at 1.94 Å", "spin_on_each_atom": {"HSE06": 0.019, "DD-PBE0": 0.016, "r²SCAN": 0.026, "PBEsol": 0.03}, "spin_in_its_sphere_in_HSE06": {"p": 0.017}, "isotropic_a_MHz": {"HSE06": -1.29, "DD-PBE0": -1.66, "r²SCAN": -2.57, "PBEsol": -0.52}, "core's_part_of_a_in_HSE06_MHz": 2.82, "axial_b_MHz": {"HSE06": -3.66, "DD-PBE0": -3.31, "r²SCAN": -4.77, "PBEsol": -5.11}, "principal_values_in_HSE06_MHz": [-8.62, 2.39, 2.36], "axis_of_b_in_HSE06": "-0.32 0.60 0.73", "quadrupole_coupling_eQVzz/h_MHz": {"HSE06": 2.52, "DD-PBE0": 2.51, "r²SCAN": 2.49, "PBEsol": 2.44}, "η_in_HSE06": 0.36}], "agreement_between_methods": {"about": "Each is against HSE06. The overlap is 1 − Σ|s − s′|/Σ(|s| + |s′|) over all atoms, and is 1 where their spins are the same. The counts and the mean are over the shells above that have a principal value of 5 MHz or more in HSE06, and the mean is of the changes' sizes, in the principal value whose axis lies nearest to that of HSE06's largest.", "DD-PBE0": {"overlap_of_the_atoms'_spins": 0.94, "shells_with_the_same_sign_of_a": "7 of 7", "same_strongest_shell": true, "mean_change_in_the_largest_principal_value_percent": 5}, "r²SCAN": {"overlap_of_the_atoms'_spins": 0.88, "shells_with_the_same_sign_of_a": "7 of 7", "same_strongest_shell": true, "mean_change_in_the_largest_principal_value_percent": 17}, "PBEsol": {"overlap_of_the_atoms'_spins": 0.77, "shells_with_the_same_sign_of_a": "7 of 7", "same_strongest_shell": true, "mean_change_in_the_largest_principal_value_percent": 25}}, "host_crystal": {"space_group": "R-3c", "primitive_cell_Å": ["-4.7596 0.0000 0.0000", "2.3798 -4.1219 0.0000", "-2.3798 1.3740 4.3321"], "supercell_matrix": [[-2, -3, -1], [0, 2, -1], [3, 0, -1]], "nearest_image_Å": 12.7}, "run_times": ["a rough start in PBEsol or PBEsol+U, an HSE06 relaxation, and the couplings in HSE06 and then in the three other methods, in VASP (190 atoms): 5,412 s on 16 vCPUs (AMD EPYC)."]}